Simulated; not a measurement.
{"formula": "BaLaCuSi3", "space_group": "Fmmm", "property": "optical response and colour of a metal", "method": {"name": "r²SCAN", "program": "dft", "known_error": "In our tests on 21 metals, its reflectance near 633 nm missed the measured one by 4 percentage points in the median, but by 19 to 28 in copper, TiN and AuAl₂, and in an earlier test by 38 in VN."}, "notes": ["The spectrum is that of independent particles, without local fields or spin–orbit coupling. The free electrons' damping isn't calculated, but taken as 0.1 eV. The transitions between bands are smeared by 0.1 eV, and their lifetimes, which would smooth peaks and dips, are left out.", "A reflectance is a flat surface's at normal incidence, and the colour is that of its mirror reflection in daylight. They and ε are means over polarisations. The film is free-standing and has that mean ε, and the sunlight is AM1.5G. The sphere is far smaller than the wavelength, and a value for a range is a mean over photon energy. The dip is the lowest clear local minimum from 390 to 750 nm, and its place is only rough.", "r²SCAN misplaces the f levels of La, so the transitions from or to them are unreliable.", "The lowest plasmon is taken as the first energy at which ε₁ rises through zero with an ε₂ under 2, or under 5 if that zero is sharp. The strongest peak of energy loss can lie far higher. Over 8 eV ε₁ often grazes zero, so the plasmon can be many eV wide, and another zero could have counted. Its energy hasn't been tested against measurement."], "values": {"unscreened_plasma_energy_of_free_electrons_eV": 2.57, "least_unscreened_plasma_energy_over_polarisations_eV": 1.96, "polarisation_of_plasmon_and_onset": "along a", "lowest_plasmon_eV": 12.22, "interband_onset_eV": null, "reflectance_percent": {"450 nm": 42, "550 nm": 46, "633 nm": 41, "650 nm": 40}, "permittivity_at_633_nm": {"ε1": 10, "ε2": 15}, "dip_in_reflectance": {"wavelength_nm": 660, "reflectance_percent": 40}, "interband_ε2": {"0.5 eV": 20, "0.75 eV": 16, "1 eV": 16, "1.25 eV": 15, "1.5 eV": 14, "2 eV": 15, "3 eV": 16, "5 eV": 8.7}, "colour_CIELAB": {"L*": 73, "a*": -3, "b*": 2, "C*": 3}, "sunlight_absorbed_by_an_opaque_piece_percent": 55, "daylight_through_a_10_nm_film_percent": 28, "width_of_hyperbolic_range_eV": 0.0, "absorption_of_a_small_sphere_in_water_um2_per_um3": {"400 to 700 nm": 12, "700 to 1350 nm": 6.2}, "mean_interband_ε2_from_800_to_2500_nm": 16}, "structure": {"cell": {"a": 8.187, "b": 9.371, "c": 14.485}, "sites": [["Ba", "8f", 0.25, 0.25, 0.25], ["La", "8h", 0, 0.2392, 0], ["Cu", "8i", 0, 0, 0.3346], ["Si", "8i", 0, 0, 0.1623], ["Si", "16n", 0.2444, 0, 0.4188]], "relaxed_in": "r²SCAN", "starting_structure": "a calculated one from the Open Quantum Materials Database"}, "ground_state": {"method": "r²SCAN", "program": "dft", "energy_above_hull_meV_per_atom": 43, "magnetic_order": "none"}, "notes_on_the_results": {"notes": ["The free electrons' plasma energy is 2.57 eV (2.9 along a, 2.0 along b and 2.7 along c). The plasmon is given for light polarised along a, where the crystal conducts best. That polarisation's ε₁ first rises through zero at 0.80 eV, but with an ε₂ of 15 that is too damped to count as a plasmon. The lowest zero that is sharp, or has little loss, is the plasmon at 12.22 eV.", "Up to 8 eV, the mean ε₂ of the transitions between bands has a local peak of 17 at 2.2 eV. For light polarised along a, the ε₂ of the transitions between bands is already over 1 at 0.3 eV, the lowest energy that is looked at, so no onset is given. A clear window, in which it stays under 1 just above the plasmon, is looked for only where the plasmon lies under 5 eV.", "At 633 nm, by axis, ε is 11 + 21i along a, 6.3 + 5.8i along b and 13 + 17i along c. Depending on the polarisation, it reflects 50% along a, 27% along b and 46% along c, a contrast of 22 points by the unrounded values.", "The absorption of a small sphere of it in water has no strong, clear peak between 0.5 and 5 eV, but rises to 55 μm² per μm³ by 5 eV. The sphere's plasmon needs ε₁ near −3.5 and a small ε₂.", "From 3.09 eV to 4.44 eV, ε₁ is negative for one polarisation and positive for another, and that is the widest of several such stretches. But to count as hyperbolic it has to be larger in size than ε₂ in both, and no such range is 0.05 eV wide. Within that stretch it comes nearest at 3.68 eV, where ε is −4.4 + 11i along a, 6.2 + 9.9i along b and −2.4 + 10i along c."]}, "run_times": {"this_property": ["r²SCAN single point with independent-particle optics (12 atoms, 243 k-points, 165 bands, k·p interpolation between the k-points): 2.4 min on 4 vCPUs (AMD EPYC)."]}}